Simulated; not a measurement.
{"formula": "Pb(OH)Br", "space_group": "Pnma", "property": "dielectric response", "method": {"name": "r²SCAN perturbation theory, at 0 K", "program": "dft", "known_error": "In our tests of r²SCAN on salts of Pb or Bi, without spin–orbit coupling, the static permittivity was typically 17% from the measured one and up to 68% (12 crystals), and no electronic permittivity under 10 was compared with a measurement, but no tested crystal was molecular or hydrogen-bonded."}, "notes": ["Harmonic stretches of bonds to H lie several per cent above the real ones.", "Any group that turns in the real crystal, and would add to the static permittivity, is held here in one orientation.", "The indices and the reflectance, at normal incidence, hold well below the gap and above the vibrations, and the polarisability is by Clausius and Mossotti's relation. A single permittivity is a mean over directions, and the single index and the reflectance follow from the mean electronic permittivity. The principal indices are listed lowest first, and the birefringence is their spread.", "Tensors have x along a and y in the plane of a and b, and a Born tensor is that of the atom at its site's listed position, with a row for each direction of the field.", "The listed frequencies are harmonic, at Γ and transverse, with each degenerate set given once. Stability away from Γ wasn't calculated.", "The remaining notes are on the crystal's structure and ground state.", "The gap in r²SCAN is typically 20 to 30% too narrow, by our tests.", "With spin–orbit coupling a gap in r²SCAN is usually too narrow, so it needn't be nearer the real one than the gap without."], "values": {"static_permittivity": 23.6, "electronic_permittivity": 4.65, "ionic_permittivity": 19.0, "refractive_index": 2.16, "principal_refractive_indices": [2.111, 2.175, 2.181], "birefringence": 0.07, "reflectance_below_the_gap": 0.134, "electronic_polarisability_Å3_per_formula_unit": 10.1, "static_permittivity_tensor": [[15.2, 0, 0], [0, 34.7, 0], [0, 0, 21.0]], "electronic_permittivity_tensor": [[4.46, 0, 0], [0, 4.73, 0], [0, 0, 4.76]], "born_charges_e": [{"site": "Pb", "mean": 3.39, "tensor": [[3.26, 0, 0.06], [0, 3.79, 0], [0, 0, 3.12]]}, {"site": "O", "mean": -2.03, "tensor": [[-2.07, 0, 0.4], [0, -2.61, 0], [0.52, 0, -1.41]]}, {"site": "H", "mean": 0.39, "tensor": [[0.38, 0, 0.15], [0, 0.46, 0], [0.11, 0, 0.33]]}, {"site": "Br", "mean": -1.75, "tensor": [[-1.56, 0, -0.02], [0, -1.64, 0], [-0.12, 0, -2.04]]}], "infrared_active_frequencies_cm-1": [29, 53, 57, 62, 75, 81, 87, 219, 278, 280, 314, 323, 592, 661, 686, 3735, 3736], "permittivity_that_each_adds": [0.01, 8.7, 1.12, 5.17, 1.89, 0.12, 0.0, 1.07, 0.04, 0.14, 0.18, 0.24, 0.23, 0.07, 0.02, 0.0, 0.0], "other_optical_frequencies_cm-1": [22, 30, 50, 53, 56, 59, 60, 64, 65, 69, 87, 107, 107, 112, 220, 271, 273, 277, 278, 324, 327, 599, 601, 607, 661, 692, 3732, 3736], "highest_polar_longitudinal_frequency_cm-1": 3739}, "structure": {"cell": {"a": 7.447, "b": 4.11, "c": 10.078}, "sites": [["Pb", "4c", 0.1954, 0.25, 0.0822], ["O", "4c", 0.3794, 0.25, 0.4612], ["H", "4c", 0.3018, 0.25, 0.3842], ["Br", "4c", 0.4418, 0.25, 0.8187]], "relaxed_in": "r²SCAN", "starting_structure": "a calculated one from the Materials Project"}, "ground_state": {"method": "r²SCAN", "program": "dft", "energy_above_hull_meV_per_atom": 0, "magnetic_order": "none"}, "notes_on_the_results": {"notes": ["Of the 19.0 that the ions add to the mean permittivity, 8.70 comes from the vibration at 53 cm⁻¹ (kinetic energy 71% Br and 29% Pb), 5.17 from that at 62 cm⁻¹ (72% Br and 28% Pb) and 1.89 from that at 75 cm⁻¹ (54% Pb and 43% Br). The polar vibrations' mean frequency, weighted by what each adds and taken over inverse squares, is 60 cm⁻¹.", "The lowest optical vibration's kinetic energy is 96% Pb, and the highest one's 94% H.", "The structure's symmetry forbids piezoelectricity."]}, "run_times": {"this_property": ["r²SCAN DFPT Γ-point phonons, permittivity and Born charges with their ground state (16 atoms, 36 k-points, further k-points of its own for the field's response): 32 s on 16 vCPUs (Intel Xeon).", "r²SCAN DFPT Γ-point phonons with their ground state (16 atoms, 120 k-points): 29 s on 16 vCPUs (AMD EPYC).", "Together these used 16 vCPU-minutes."]}}